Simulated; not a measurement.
{"formula": "La4Al13", "space_group": "C2/m", "property": "plasma frequency and Fermi velocity", "method": {"name": "r²SCAN", "program": "The DFT code and BoltzTraP2 26.3.1", "known_error": "In our tests on 28 metals, its plasma frequencies missed the measured ones by 13% in the median and were mostly too high, most of all in the magnets Fe and FeSn, at 1.7 and 2.6 times the measured."}, "notes": ["BoltzTraP2 interpolated the bands from 3554 irreducible k-points. The sums over the Fermi surface are at 300 K, without spin–orbit coupling. The plasma frequency is Drude's, unscreened. All electrons are taken to have one mean free path λ, which isn't calculated. Correlations that make electrons heavier are left out."], "values": {"plasma_frequency_eV": 2.64, "rms_fermi_velocity_1e5_m_per_s": 4.52, "resistivity_times_mean_free_path_1e-16_ohm_m2": 34.1, "lowest_plasma_frequency_eV": 2.23, "highest_plasma_frequency_eV": 3.07, "resistivity_times_mean_free_path_along_best_axis_1e-16_ohm_m2": 24.9, "resistivity_times_mean_free_path_along_worst_axis_1e-16_ohm_m2": 47.5}, "structure": {"cell": {"a": 19.7, "b": 4.446, "c": 8.808, "beta": 101.14}, "sites": [["La", "4i", 0.2215, 0, 0.6736], ["La", "4i", 0.4564, 0, 0.2484], ["Al", "2a", 0, 0, 0], ["Al", "4i", 0.0627, 0, 0.4902], ["Al", "4i", 0.1408, 0, 0.9738], ["Al", "4i", 0.1543, 0, 0.2915], ["Al", "4i", 0.2887, 0, 0.0631], ["Al", "4i", 0.3709, 0, 0.5539], ["Al", "4i", 0.3963, 0, 0.8787]], "relaxed_in": "r²SCAN", "starting_structure": "a calculated one from the Open Quantum Materials Database"}, "ground_state": {"method": "r²SCAN", "program": "dft", "energy_above_hull_meV_per_atom": 90, "magnetic_order": "none"}, "notes_on_the_results": {"notes": ["The plasma frequency is 3.07 eV along b, 2.56 at 19° from a and 2.23 at 19° from the normal to the ab plane, with a root mean square of 2.64. On their own k-mesh, these sums have 0.29 states per eV and atom at the Fermi level.", "The resistivity times λ is 24.9 × 10⁻¹⁶ Ω m² along b, 37.5 at 2° from [10−1] and 47.5 at 20° from the normal to the ab plane, with a harmonic mean of 34.1."]}, "run_times": {"this_property": ["r²SCAN single point with band energies, 11 runs (17 atoms, 135 k-points): from 10 s (bands at 69 k-points) to 57 s (bands at 1,184 k-points) on 16 vCPUs (AMD EPYC), summing to 5.1 min.", "BoltzTraP2, band interpolation and Boltzmann transport, 4 runs (17 atoms, 7 bands): from 3 s (69 irreducible k-points) to 9 s (1,171 irreducible k-points) on 4 vCPUs (AMD EPYC), summing to 19 s.", "BoltzTraP2, band interpolation and Boltzmann transport (17 atoms, 7 bands, 3,554 irreducible k-points): 32 s on 32 vCPUs (Intel Xeon).", "Together these used 99 vCPU-minutes."]}}